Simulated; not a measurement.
{"formula": "La2Au4Sn3Ge", "space_group": "P-4m2", "property": "Bader charges", "method": {"name": "r²SCAN, with Bader's analysis of the density", "program": "our DFT code", "known_error": "In our tests on over 100 crystals, our DFT code's and VASP's mean charges of an element differed by 0.01 e in the median, and by about 0.3 e at most, in perchlorates, where our DFT code's match a calculation with all the electrons."}, "notes": ["Sites are numbered by element in the order of the structure's list, and are given only where an element's atoms differ by 0.05 e or more.", "A Bader charge is not an oxidation state: in a salt it's usually smaller, and in an alloy it also counts how the atoms share the space.", "Our own script averages the atoms' charges, and gives any maximum of the density on a bond between two like atoms of a non-metal or metalloid to those atoms.", "Electrons between the atoms, as in an electride, count as an atom's unless the density has a maximum there.", "The values leave out spin–orbit coupling."], "structure": {"cell": {"a": 4.681, "c": 10.828}, "sites": [["La", "2g", 0, 0.5, 0.249], ["Au", "1a", 0, 0, 0], ["Au", "1b", 0.5, 0.5, 0], ["Au", "2g", 0, 0.5, 0.6233], ["Sn", "1c", 0.5, 0.5, 0.5], ["Sn", "2g", 0, 0.5, 0.8675], ["Ge", "1d", 0, 0, 0.5]], "relaxed_in": "r²SCAN", "starting_structure": "a calculated one from the Alexandria database"}, "values": {"mean_charges_e": {"La": 1.62, "Au": -1.04, "Sn": 0.31, "Ge": 0.01}, "charges_of_unlike_sites_e": {"Au1": -0.94, "Au2": -0.94, "Au3": -1.15, "Sn1": 0.34, "Sn2": 0.29}, "mean_basin_volumes_Å3": {"La": 24.2, "Au": 25.8, "Sn": 21.9, "Ge": 20.0}}, "ground_state": {"method": "r²SCAN", "program": "our DFT code", "energy_above_hull_meV_per_atom": 20, "magnetic_order": "none"}, "run_times": {"this_property": ["Our DFT code, r²SCAN single point with Bader charges (10 atoms, 384 k-points): 42 s on 4 vCPUs (AMD EPYC)."]}}